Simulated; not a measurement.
{"formula": "BaCrP2O7", "space_group": "P-1", "property": "lattice thermal conductivity", "of": {"temperature_K": 300}, "method": {"name": "the phonons' Boltzmann equation with three-phonon, four-phonon and isotope scattering but none by spins, and wave-like tunnelling between branches, on forces from r²SCAN+U", "program": "The DFT code, phono3py 4.13 and FourPhonon 1.3, with our own scripts for the force constants", "known_error": "In our test of r²SCAN near 300 K on 44 crystals that are bonded in three dimensions, it lay typically 13% above single crystals' measured values and 50% above polycrystals', and one in ten was off by a factor of 2. None of those was a metal or a magnet, or held hydrogen."}, "notes": ["The conductivity is a mean over directions, for the perfect lattice as it is at 0 K, whether or not that survives to this temperature.", "The force constants were fitted to the forces in 70 randomly displaced supercells, with Born charges found by perturbation theory with PBEsol+U, on the crystal as relaxed in that, with a U of 2.8 eV on Cr.", "The forces are those of the antiferromagnetic state that was calculated, at 0 K. Heat that the spins carry is left out, and so is their scattering of phonons. That scattering would lower the lattice's part, above all where the spins are disordered. In our test at 300 K, MnF₂, MnO and MnTe, and NiO and Fe₂O₃ with a U, came out at 0.7 to 1.4 times their measured conductivities, but Cr₂O₃ at 3.4 times.", "The strongest bonds set the cubic forces' share, which says little of a loosely held atom.", "The carriers' medians are weighted by the heat that each mode carries, and that of the free path needn't be the product of the other two. These medians follow whichever modes still carry the heat, so more scattering can raise them.", "The carriers' speed along a direction is only its part that way, and the figures that name no direction are of the mean.", "Branches are counted from the lowest at each wavevector.", "The phonons' mesh has 315 wavevectors, and a listed mode's share of the heat is that of all its equivalent wavevectors together. The modes nearest Γ also stand for the longer waves that the mesh misses, so their shares, and those of the lowest frequencies, depend on the mesh. The four-phonon rates are sampled at random, so the lifetime and share of a mode that is scattered mostly that way can be far off.", "Tunnelling between branches is in the conductivity, and is left out of the shares of the heat and of the medians.", "The grains' walls are taken to scatter every phonon. The values by axis within one grain have the bulk crystal's tunnelling.", "The heat capacity and the diffusivity too are the vibrations' alone.", "Wavevectors q are in the reciprocal axes of the conventional cell.", "The remaining notes are on the crystal's structure and ground state.", "In our tests on oxides, the gap in r²SCAN with a U missed measured ones by 0.5 eV on average, and was about as often too wide as too narrow.", "r²SCAN+U can choose the wrong magnetic order, or give one to a crystal that really has none."], "values": {"conductivity_W_per_m_K": 2.1, "conductivity_by_axis_W_per_m_K": {"a": 3.5, "b": 1.1, "c": 1.8}, "isotopically_pure_conductivity_W_per_m_K": 2.1, "conductivity_in_100_nm_grains_W_per_m_K": 1.8, "conductivity_by_axis_within_one_100_nm_grain_W_per_m_K": {"a": 3.0, "b": 0.9, "c": 1.4}, "frequency_below_which_heat_is_carried_in_100_nm_grains_cm-1": {"50%": 63, "90%": 335}, "percent_of_heat_by_the_lowest_three_branches_in_100_nm_grains": 54, "lattice_thermal_diffusivity_mm2_per_s": 1.0, "isochoric_heat_capacity_MJ_per_m3_K": 2.1, "heat_carriers": {"median_free_path_nm": 11, "median_speed_km_per_s": 2.3, "median_lifetime_ps": 4.5, "percent_of_heat_capacity_that_carries_half_the_heat": 1.2}, "heat_carriers_along_the_best_direction": {"median_speed_km_per_s": 2.0, "median_lifetime_ps": 3.2, "percent_of_heat_capacity_that_carries_half_the_heat": 1.8}, "heat_carriers_along_the_worst_direction": {"median_speed_km_per_s": 1.5, "median_lifetime_ps": 8.2, "percent_of_heat_capacity_that_carries_half_the_heat": 0.29}, "frequency_below_which_heat_is_carried_cm-1": {"50%": 53, "90%": 310}, "percent_of_heat_by_frequency_cm-1": {"0 to 50": 45, "50 to 100": 26, "100 to 150": 9, "150 to 200": 6, "200 to 250": 2, "250 to 300": 2, "300 to 350": 3, "350 to 400": 1, "400 to 450": 1, "450 to 500": 0, "over 500": 5}, "percent_of_heat_by_branch": {"1": 22, "2": 20, "3": 19, "4": 4, "5": 2, "6": 2, "7 to 66": 31}, "modes_that_carry_the_most_heat": [{"branch": 3, "at": "q = (0, 1/7, 1/5)", "equivalent_wavevectors": 2, "frequency_cm-1": 50, "speed_km_per_s": 5.3, "lifetime_ps": 12, "percent_of_heat": 3.3}, {"branch": 1, "at": "q = (1/9, 0, 0)", "equivalent_wavevectors": 2, "frequency_cm-1": 14, "speed_km_per_s": 2.2, "lifetime_ps": 78, "percent_of_heat": 3.2}, {"branch": 3, "at": "q = (1/9, 1/7, 0)", "equivalent_wavevectors": 2, "frequency_cm-1": 47, "speed_km_per_s": 5.3, "lifetime_ps": 12, "percent_of_heat": 2.6}, {"branch": 3, "at": "q = (1/9, 0, 0)", "equivalent_wavevectors": 2, "frequency_cm-1": 45, "speed_km_per_s": 5.5, "lifetime_ps": 8.2, "percent_of_heat": 2.1}, {"branch": 2, "at": "q = (0, 1/7, 0)", "equivalent_wavevectors": 2, "frequency_cm-1": 17, "speed_km_per_s": 2.6, "lifetime_ps": 36, "percent_of_heat": 1.9}, {"branch": 3, "at": "q = (0, 1/7, 0)", "equivalent_wavevectors": 2, "frequency_cm-1": 28, "speed_km_per_s": 4.0, "lifetime_ps": 15, "percent_of_heat": 1.8}, {"branch": 3, "at": "q = (0, 0, 1/5)", "equivalent_wavevectors": 2, "frequency_cm-1": 51, "speed_km_per_s": 4.8, "lifetime_ps": 6.8, "percent_of_heat": 1.7}, {"branch": 2, "at": "q = (1/9, 0, 0)", "equivalent_wavevectors": 2, "frequency_cm-1": 19, "speed_km_per_s": 3.1, "lifetime_ps": 20, "percent_of_heat": 1.6}], "heat_capacity_weighted_anharmonic_linewidth_percent_of_frequency": 2.5, "cubic_forces_at_classical_thermal_displacements_percent_of_harmonic": 13, "four_phonon_percent_of_heat_carrying_phonons_scattering": 17, "tunnelling_percent_of_conductivity": 13}, "structure": {"cell": {"a": 5.367, "b": 7.342, "c": 7.6, "alpha": 76.58, "beta": 90.27, "gamma": 86.12}, "sites": [["Ba", "2i", 0.2225, 0.229, 0.4274], ["Cr", "2i", 0.205, 0.3509, 0.8999], ["P", "2i", 0.2763, 0.8231, 0.9021], ["P", "2i", 0.2866, 0.7352, 0.2896], ["O", "2i", 0.0644, 0.6118, 0.3006], ["O", "2i", 0.0682, 0.6868, 0.907], ["O", "2i", 0.2346, -0.0002, 0.759], ["O", "2i", 0.2644, 0.8818, 0.0956], ["O", "2i", 0.2749, 0.8469, 0.4332], ["O", "2i", 0.4673, 0.2806, 0.1014], ["O", "2i", 0.4664, 0.3831, 0.7032]], "relaxed_in": "r²SCAN+U (U = 1 eV on Cr)", "starting_structure": "a measured one from the Crystallography Open Database"}, "ground_state": {"method": "r²SCAN+U", "program": "dft", "energy_above_hull_meV_per_atom": 1, "magnetic_order": "antiferromagnetic"}, "notes_on_the_results": {"notes": ["The conductivity would be 21% higher without four-phonon scattering, and 2% lower in the relaxation-time approximation.", "Our own correction for the longest sound waves, which phono3py's mesh samples poorly, gives 12% of the conductivity.", "Tunnelling isn't calculated again for the mean values without four-phonon scattering, with one isotope of each element and in grains, but is held at 0.27 W/(m K).", "By the fitted force constants, the lowest optical mode at Γ is 52 cm⁻¹, moving the atoms mostly along a, with 50% of its kinetic energy on Ba, 28% on O, 11% on P and 11% on Cr; and the lowest mode of the waves that double the cell, at q = (0, 1/2, 0), is 25 cm⁻¹, moving the atoms mostly along a, with 43% of its kinetic energy on Ba, 28% on O, 16% on P and 13% on Cr. Under 40 cm⁻¹ the fit can be off by tens of cm⁻¹, and can hide a weak instability.", "A separate calculation of its harmonic spectrum, by frozen waves, found no imaginary mode at its own wavevectors."]}, "run_times": {"this_property": ["Drawing of randomly displaced supercells: 6 s on 4 vCPUs (AMD EPYC).", "r²SCAN+U single point, 74 runs (spin-polarised): from 22 s (132 atoms, 1 k-point) to 4.9 min (220 atoms, 6 k-points) on 16 vCPUs (AMD EPYC), summing to 98 min.", "PBEsol+U single point, 3 runs (44 atoms, spin-polarised): from 12 s (18 k-points) to 70 s (75 k-points) on 16 vCPUs (AMD EPYC), summing to 98 s.", "PBEsol+U search for the lowest filling of the orbitals (44 atoms, 6 k-points, spin-polarised, light settings): 18 s on 4 vCPUs (AMD EPYC).", "PBEsol+U relaxation (44 atoms, 18 k-points, spin-polarised, 7 steps): 32 s on 16 vCPUs (AMD EPYC).", "PBEsol+U single point with band energies, 2 runs (44 atoms, 75 k-points, spin-polarised): 76 s (bands at 66 k-points) and 90 s (bands at 88 k-points) on 16 vCPUs (AMD EPYC).", "PBEsol+U DFPT permittivity and Born charges with their ground state (44 atoms, 18 k-points, 32-point k-mesh for the field's response in a reduced basis, spin-polarised): 9.2 min on 16 vCPUs (AMD EPYC).", "phono3py and FourPhonon, phonon Boltzmann transport with three-phonon scattering and randomly sampled four-phonon processes, after a fit of force constants to given forces (22 atoms, 315 three-phonon q-points): 14 min on 16 vCPUs (AMD EPYC).", "Together these used 34 vCPU-hours."]}}